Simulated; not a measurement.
{"material": "amorphous As₃₈Si₂₉Se₃₃", "family": "selector and phase-change alloys", "design": {"base": "As", "second": "Se", "second_percent": 33, "third": "Si", "third_percent": 29, "fourth": null, "fourth_percent": 0}, "nominal_atomic_percent": {"As": 38.0, "Se": 33.0, "Si": 29.0}, "method": "One cell of this glass, which learned potentials quenched from the melt and DFT then relaxed. One cell's values scatter about the glass's. The melts were cooled under a load, which was chosen to bring six trial glasses near their measured densities. So fast a quench leaves more disorder than a real glass has, and the composition may really crystallise or unmix. VASP then calculated the cells in r²SCAN+rVV10 at one k-point, without spin. A cell counts as relaxed if no force is over 0.15 eV/Å. A learned potential proposes how the ions follow a strain or a field, and directions in which it slides are pinned. That can leave one cell's modulus a fifth too high. The moduli are Voigt's averages, an upper bound. Neighbours are counted within 0.4 Å of the sum of their covalent radii but not across four-membered rings, and their means are over the atoms. The mean bond length averages each kind of bond's median. The formation energy is from the elements' crystals and molecules, whose runs had their own cutoff and k-meshes, with no correction. The electrons' responses are plain r²SCAN's. The spectrum is of independent electrons on a finer mesh, with the empty bands raised by HSE06's shift. Tauc's line is fitted where α is 100,000 to 400,000 per cm. The index is at 1550 nm, from that spectrum alone. The index leaves out the defects' absorption, below the Tauc gap or under 0.25 eV in r²SCAN. A nearly gapless cell's index can be a fifth from the others'.", "check_against_measurements": {"summary": "Against measurements on chalcogenide films and glasses, this method's mean error, and its root-mean-square error in a change, were: density 3% low and 4% (32 cases, and 1 with no value); Young's modulus 14% low and 20% (32 cases); index 7% high and 11% (18 cases); dielectric constant κ 4% high and 24% (8 cases, and 2 with no value); Tauc gap 22% low and 29% (27 cases). Over amorphous materials of all sorts, they were 1% high and 2% for 50 bond lengths, and 1% high and 13% for 53 coordination numbers. Between like materials the Tauc gap did no better than predicting no change. There were too few cases to judge dielectric constant κ. No formation energy or thermal conductivity was compared.", "properties": {"density": {"bar": "met", "least_change_taken_as_resolved": "10%"}, "Young's modulus": {"bar": "missed, with an error in a change of 20%, against a bar of 13% and 44% for predicting no change", "least_change_taken_as_resolved": "22%"}, "refractive index": {"bar": "missed, with an error in a change of 11%, against a bar of 3.5% and 22% for predicting no change", "least_change_taken_as_resolved": "13%"}, "mean bond length": {"bar": "missed, with an error in a change of 2.7% among films, against a bar of 2% and 22% for predicting no change", "least_change_taken_as_resolved": "4%"}, "mean coordination number": {"bar": "missed, with an error in a change of 13% (15% among films), against a bar of 10% and 69% for predicting no change", "least_change_taken_as_resolved": "17%"}}, "failed": {"Tauc gap, between like materials": "an error in a change of 29%, against a bar of 9% and 24% for predicting no change"}}, "atoms_in_the_cell": {"As": 38, "Se": 33, "Si": 29}, "density_g_per_cm3": 3.763, "youngs_modulus_gpa": 23.649, "mean_coordination": 2.96, "mean_bond_length_angstrom": 2.376, "formation_energy_ev_per_atom": -0.14, "refractive_index": 2.723, "tauc_gap_ev": 1.851, "bulk_modulus_gpa": 15.843, "shear_modulus_gpa": 9.45, "hse06_gap_between_levels_at_gamma_ev": 0.274, "failures": ["It gave no response to a field. Its gap in r²SCAN is under 0.25 eV, which is too narrow for a finite field."], "structure_from_the_learned_potential": {"cubic_cell_side_angstrom": 13.989, "positions_angstrom": {"As": [[0.868, 10.317, 3.45], [12.219, 13.515, 12.994], [8.932, 13.669, 3.374], [6.729, 12.521, 3.175], [3.715, 10.604, 7.419], [5.556, 9.601, 8.802], [5.557, 12.782, 5.368], [12.925, 10.499, 11.064], [6.326, 3.641, 13.01], [6.978, 0.212, 12.243], [11.499, 3.005, 10.966], [12.95, 11.771, 8.902], [9.884, 12.516, 1.415], [0.395, 8.868, 7.621], [12.711, 5.507, 8.603], [11.634, 3.793, 13.306], [0.931, 7.368, 11.201], [1.978, 10.003, 9.091], [4.115, 6.345, 9.515], [13.883, 11.253, 1.35], [7.333, 13.285, 6.962], [5.903, 1.195, 1.777], [0.862, 6.963, 4.698], [0.256, 4.945, 3.403], [9.589, 13.666, 10.222], [5.648, 3.639, 1.377], [0.722, 13.606, 1.663], [8.253, 2.127, 13.17], [8.483, 1.68, 9.215], [9.415, 10.115, 1.76], [12.635, 7.906, 5.08], [0.975, 4.909, 7.853], [6.219, 1.198, 10.098], [13.155, 7.938, 1.442], [1.338, 8.11, 2.48], [4.0, 1.802, 7.231], [6.476, 11.243, 10.408], [4.05, 6.973, 7.052]], "Se": [[1.157, 13.501, 5.399], [0.681, 1.203, 8.558], [6.873, 4.636, 7.948], [4.497, 12.181, 13.911], [8.132, 10.092, 13.69], [3.851, 4.922, 5.758], [11.545, 8.64, 10.332], [5.991, 7.24, 12.682], [2.482, 5.275, 0.145], [11.048, 13.818, 6.575], [6.683, 2.496, 4.811], [8.747, 6.48, 0.678], [9.761, 7.024, 7.369], [13.021, 5.84, 12.592], [9.669, 10.497, 8.14], [0.455, 13.273, 12.043], [7.435, 5.882, 4.727], [11.144, 11.431, 12.361], [2.449, 2.704, 2.783], [1.552, 3.592, 10.97], [9.815, 3.288, 6.304], [8.82, 5.296, 10.998], [7.536, 9.457, 5.376], [3.164, 1.62, 13.183], [10.577, 5.178, 3.156], [12.774, 0.325, 2.924], [5.994, 8.643, 2.298], [11.53, 10.898, 4.296], [13.647, 2.729, 0.085], [3.581, 9.458, 12.173], [3.129, 11.104, 3.176], [3.112, 13.018, 10.647], [13.372, 3.353, 4.963]], "Si": [[7.201, 8.164, 0.386], [10.023, 12.407, 5.085], [1.67, 6.993, 6.964], [2.349, 13.219, 3.407], [10.739, 12.505, 8.464], [6.01, 13.092, 8.947], [2.329, 0.205, 7.257], [1.867, 5.635, 9.947], [4.489, 11.51, 11.719], [12.001, 12.213, 2.471], [7.578, 5.604, 12.908], [8.469, 11.291, 6.394], [4.918, 1.103, 5.241], [11.393, 4.454, 5.182], [3.414, 3.269, 0.78], [6.07, 4.44, 5.809], [3.686, 8.655, 9.998], [5.061, 0.417, 13.676], [7.441, 10.22, 3.202], [8.612, 5.239, 6.594], [9.146, 2.992, 11.112], [11.794, 6.269, 6.574], [13.395, 7.621, 9.457], [3.91, 0.981, 3.155], [11.608, 0.662, 10.967], [0.736, 4.391, 12.936], [12.425, 6.508, 3.11], [3.752, 12.735, 8.441], [13.544, 13.773, 9.969]]}}, "structure_relaxed_by_dft": {"cubic_cell_side_angstrom": 14.037, "positions_angstrom": {"As": [[0.86, 10.308, 3.519], [12.265, 13.632, 13.045], [8.949, 13.721, 3.347], [6.763, 12.547, 3.161], [3.708, 10.568, 7.483], [5.594, 9.588, 8.847], [5.582, 12.868, 5.339], [12.942, 10.593, 11.088], [6.391, 3.614, 13.001], [7.079, 0.181, 12.257], [11.563, 3.055, 10.936], [12.997, 11.846, 8.916], [9.947, 12.532, 1.404], [0.366, 8.879, 7.737], [12.69, 5.488, 8.603], [11.607, 3.907, 13.248], [0.791, 7.38, 11.23], [1.987, 10.006, 9.199], [4.056, 6.303, 9.656], [13.916, 11.251, 1.395], [7.337, 13.383, 6.975], [5.911, 1.162, 1.751], [0.882, 6.922, 4.766], [0.306, 4.888, 3.469], [9.683, 13.758, 10.244], [5.718, 3.625, 1.345], [0.757, 13.586, 1.692], [8.336, 2.123, 13.17], [8.519, 1.68, 9.196], [9.484, 10.128, 1.787], [12.694, 7.902, 5.101], [0.934, 4.914, 7.898], [6.259, 1.192, 10.128], [13.239, 7.884, 1.468], [1.415, 8.083, 2.585], [3.969, 1.923, 7.189], [6.496, 11.269, 10.439], [4.028, 7.034, 7.184]], "Se": [[1.226, 13.521, 5.433], [0.761, 1.193, 8.59], [6.861, 4.663, 7.946], [4.526, 12.251, 13.933], [8.201, 10.084, 13.739], [3.878, 5.135, 5.682], [11.507, 8.728, 10.378], [6.027, 7.248, 12.728], [2.545, 5.29, 0.186], [11.066, 13.899, 6.574], [6.639, 2.569, 4.75], [8.794, 6.47, 0.656], [9.812, 7.037, 7.374], [13.149, 6.132, 12.82], [9.708, 10.591, 8.141], [0.437, 13.351, 12.117], [7.493, 5.93, 4.744], [11.171, 11.521, 12.414], [2.424, 2.611, 2.65], [1.287, 3.635, 11.111], [9.836, 3.29, 6.358], [8.844, 5.306, 11.009], [7.591, 9.517, 5.398], [3.29, 1.694, 13.043], [10.628, 5.181, 3.158], [12.843, 0.305, 2.964], [6.066, 8.645, 2.315], [11.541, 10.952, 4.336], [13.549, 2.889, 0.223], [3.611, 9.47, 12.245], [3.128, 11.074, 3.195], [3.102, 13.006, 10.659], [13.375, 3.28, 4.971]], "Si": [[7.251, 8.171, 0.387], [10.024, 12.472, 5.094], [1.646, 7.024, 7.083], [2.396, 13.219, 3.447], [10.797, 12.594, 8.468], [6.022, 13.126, 8.96], [2.444, 0.213, 7.285], [1.783, 5.605, 10.022], [4.498, 11.54, 11.741], [12.048, 12.258, 2.507], [7.618, 5.605, 12.931], [8.468, 11.388, 6.412], [4.903, 1.147, 5.243], [11.411, 4.421, 5.196], [3.486, 3.235, 0.706], [6.065, 4.503, 5.786], [3.743, 8.661, 10.085], [5.121, 0.417, 13.665], [7.5, 10.252, 3.21], [8.626, 5.252, 6.614], [9.196, 2.996, 11.087], [11.813, 6.246, 6.559], [13.286, 7.634, 9.469], [3.926, 0.948, 3.148], [11.708, 0.71, 10.978], [0.707, 4.483, 13.146], [12.517, 6.434, 3.144], [3.778, 12.726, 8.457], [13.636, 13.837, 9.99]]}}, "run_times": ["melt and quench on a learned NEP in LAMMPS, and an anneal on PET-MAD-S 1.6, 6 runs (100 atoms): 1,059 to 1,905 s each on 4 vCPUs (AMD EPYC).", "r²SCAN+rVV10 relaxation in VASP, 6 runs (100 atoms): 368 to 755 s each on 16 vCPUs (AMD EPYC, Intel Xeon).", "r²SCAN response to a field in VASP (100 atoms): 1,552 s on 16 vCPUs (AMD EPYC).", "r²SCAN+rVV10 force constants in VASP (100 atoms): 609 s on 16 vCPUs (AMD EPYC).", "r²SCAN+rVV10 elastic constants in VASP, 6 runs (100 atoms): 642 to 1,315 s each on 16 vCPUs (AMD EPYC, Intel Xeon).", "HSE06 levels in VASP, 4 runs (100 atoms): 108 to 162 s each on 16 vCPUs (AMD EPYC, Intel Xeon).", "r²SCAN optical spectrum in VASP, 4 runs (100 atoms): 531 to 1,189 s each on 16 vCPUs (AMD EPYC).", "r²SCAN response to a field in VASP, with no result, 3 runs: 76 to 6,227 s each on 16 vCPUs (AMD EPYC)."]}